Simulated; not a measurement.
{"formula": "Sc4NiRh2Pt", "space_group": "R-3m", "property": "electric field gradients and quadrupole couplings", "method": {"name": "r²SCAN", "program": "our DFT code", "known_error": "These runs use our DFT code's usual PAW data, as the ground state did."}, "notes": ["The gradients are for atoms at rest. Vzz is the tensor's principal value of largest size. A coupling is the size of eQVzz/h, for the isotope's tabulated quadrupole moment Q (Stone, IAEA, INDC(NDS)-0833, 2021). A site's number counts its element's sites in the structure's order.", "Spin–orbit coupling is left out, which can move the gradients at and beside Pt. In our tests it moved some heavy elements' by next to nothing, and Bi's in Bi₂Se₃ by over half.", "We haven't compared a gradient at Pt with measurement, so the known error doesn't cover it.", "The gradients are those of the magnetic state, whose order, uneven filling of the orbitals or slight distortion can give a site a gradient or an asymmetry that the structure's symmetry forbids. Where it makes a site's atoms differ, the largest is given. An NQR line leaves out the hyperfine field of that order, which would split it."], "caution": "Some of these results are doubtful; see the notes after them.", "values": {"sites": {"Sc1": {"Vzz_1e21_V_per_m2": 0.78, "asymmetry": 0.0, "isotope": "45Sc", "quadrupole_coupling_size_MHz": 4.17, "highest_NQR_line_MHz": 0.893}, "Sc2": {"Vzz_1e21_V_per_m2": -0.89, "asymmetry": 0.0, "isotope": "45Sc", "quadrupole_coupling_size_MHz": 4.76, "highest_NQR_line_MHz": 1.02}, "Ni": {"Vzz_1e21_V_per_m2": 0.43, "asymmetry": 0.0, "isotope": "61Ni", "quadrupole_coupling_size_MHz": 1.7, "highest_NQR_line_MHz": 0.851}, "Rh": {"Vzz_1e21_V_per_m2": -0.46, "asymmetry": 0.0}, "Pt": {"Vzz_1e21_V_per_m2": -1.41, "asymmetry": 0.0, "Vzz_axis": "along c (towards a neighbouring Sc)"}}}, "structure": {"cell": {"a": 4.548, "c": 22.3}, "sites": [["Sc", "6c", 0, 0, 0.1229], ["Sc", "6c", 0, 0, 0.3732], ["Ni", "3a", 0, 0, 0], ["Rh", "6c", 0, 0, 0.2506], ["Pt", "3b", 0, 0, 0.5]], "relaxed_in": "r²SCAN", "starting_structure": "a calculated one from the Alexandria database"}, "ground_state": {"method": "r²SCAN", "program": "our DFT code", "energy_above_hull_meV_per_atom": 28, "magnetic_order": "antiferromagnetic"}, "notes_on_the_results": {"notes": ["By Löwdin's projections in our DFT code, Pt's d orbitals hold 9.00 electrons, and dxy + dx²−y² − (dxz + dyz)/2 − dz² is 0.00, with z along the axis of Vzz. These counts move charge from anions to cations, so they compare only between sites with like neighbours, and to about 0.03 electron. A positive imbalance makes Vzz more positive, but uneven p orbitals, which aren't counted, often outweigh it.", "The gradient at Pt is what is left of large parts that cancel.", "The gradient at Ni is less sure than the known error says. In our repeats of gradients over 0.3 × 10²¹ V/m² that passed our other checks, our DFT code's and VASP's sizes differed by over a quarter at 17 of 48 sites of Ni, against 4% of the sites of most other elements.", "At Sc1, Sc2, Ni and Rh, a coarser mesh of k-points may change the gradient by up to a quarter, or by 0.04 × 10²¹ V/m² where it is small.", "The remaining notes are on the crystal's structure and ground state.", "Only some starts reach its moments, and DFT often gives such a metal moments that the real one lacks, so this one's may not be real."]}, "run_times": {"this_property": ["Our DFT code, r²SCAN single point with electric field gradients (16 atoms, 784 k-points, spin-polarised): 90 s on 16 vCPUs (Intel Xeon).", "Our DFT code, r²SCAN single point with electric field gradients on a coarser k-mesh as a check (16 atoms, 432 k-points, spin-polarised): 63 s on 16 vCPUs (Intel Xeon).", "Our DFT code, r²SCAN single point (16 atoms, 432 k-points, spin-polarised): 25 s on 16 vCPUs (AMD EPYC).", "Together these used 47 vCPU-minutes."]}}